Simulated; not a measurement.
{"property": "hyperfine couplings of a paramagnetic defect, as ESR and ENDOR would see them", "host": "α-quartz SiO₂", "formula": "SiO2", "defect": "a vacancy of O next to a vacancy of Si", "symbol": "v_O–v_Si", "charge": 1, "spin_S": "1/2", "method": "Every coupling is calculated by DFT, and not measured, in the plane-wave PAW program VASP 6.6.1 (a patched build), with the tensors as in Szász, Hornos, Marsman and Gali (Phys. Rev. B 88, 075202). Each is under its method's name: the screened hybrid HSE06; DD-PBE0, an unscreened hybrid with a share of 1/ε∞ = 0.417 of exact exchange (with ε∞ from r²SCAN in our DFT code); the meta-GGA r²SCAN; or the GGA PBEsol. With less exact exchange a trapped carrier tends to spread further. The cell has 144 sites, on r²SCAN's lattice from our DFT code, with the Γ point alone, a cutoff of 400 eV and the PAW files O and Si_GW. The starting structure and the spin came from an earlier search over sites, shapes and spins, in r²SCAN and HSE06 in our DFT code. HSE06 relaxed it at that spin, aiming at forces under 0.05 eV/Å. Each method was then made self-consistent at that one structure and spin, from HSE06's orbitals. The contact term includes VASP's perturbative term for the core's polarisation at O, which VASP finds with a GGA's potential in every method. It leaves out the frozen core's polarisation at Si. The calculation is scalar-relativistic, with no spin–orbit coupling, and so has no g shift and no orbital term. It has no vibrations either. Nuclear spins, moments and abundances are from EasySpin's table, after Stone (IAEA INDC(NDS)-0658 and 0650).", "lab_check": "For nuclei other than transition-metal guests' own, the method passed its check against 73 measured couplings of 45 centres: HSE06's median error in a coupling's size was 7%, with 65 within 30%. DD-PBE0's was 7%, r²SCAN's 10% and PBEsol's 19%. HSE06's median error in 16 measured quadrupole couplings' sizes was 8%, and 58 of 71 centres had the point group of their source's model. Signs weren't checked, and many of the measured values were read from abstracts or from others' tables. Another 8 measured centres have no finished calculation.", "known_error": "In tests in HSE06 on a few centres, the largest coupling of the atom with the most spin changed by up to 7% in a cell twice as large (5 centres, in SiC, AlN, Si₃N₄ and HfO₂), by up to 3% with a higher cutoff and finer grids (9 centres), and by under 1% when relaxed further (10). In the first two of those tests, weaker couplings changed by up to 11% and 6%. All of those were at the Γ point. For five more centres in smaller cells of InGaZnO₄, In₂O₃ and ZnO, three of them at a mean-value point, the higher cutoff and finer grids changed none by over 4%. In narrower gaps the spin reaches further, and the errors are larger: for Se⁺ in Si, in PBEsol, 512 sites on a mesh changed the nearest Si's coupling by about 20%, and a weaker one by over a factor of two. Each PAW file was tested on a few small radicals or free ions, against all-electron X2C in PySCF in the same functional, with the coupling's operator by our own code. Each isotope below has VASP's error in a for the worst test with s-like spin, and for the worst with pure p or d spin, whose a comes from polarisation alone, where there was such a test. Those errors are percentages of the all-electron HSE06 value, and a positive one lies on the side away from zero. With p or d spin, much of r²SCAN's and PBEsol's difference from HSE06 in a is this error in the core's treatment, so b and the atoms' spins compare the functionals more fairly. The field gradients weren't tested in that way. Quadrupole couplings of B, Zn, Ga, Ge and In may be somewhat off. Searching 61 defects again, with three times the random moves, found a lower state at 7 of their 183 stable charges (4%).", "definitions": "Couplings are for H = S·A·I, with the state's whole spin S, and include the sign of the isotope's magnetic moment. The isotropic part a is the contact term. The axial part b is half of the dipolar principal value of largest size, so an axial tensor has a + 2b along its axis and a − b across it. At g = 2, 28.0 MHz splits a line by 1 mT. Vzz is the electric field gradient's principal value of largest size, and η is |Vxx − Vyy|/|Vzz|. In the methods other than HSE06, b and Vzz are from the principal values whose axes lie nearest to HSE06's. An atom's spin is the net spin, in electrons, of all the space that is nearer to it than to any other atom, so a vacancy's is shared among its neighbours. The parts by angular momentum are those within its PAW sphere, which misses much of a diffuse orbital and can take in some of a neighbour's. Places are in Å from the defect's middle. They and the axes are in the Cartesian frame of the primitive cell below. A small v is a vacancy.", "notes": ["In the search this charge was never the lowest, at any Fermi level in the gap, so it would be seen only out of equilibrium, as after light or irradiation."], "structure_in_HSE06": {"in_words": "One O lies between the sites, with 2 Si at 1.71 to 1.72 Å. One O lies between the sites, with 1 O at 1.32 Å and 1 Si at 1.90 Å. A 2-fold site of O is empty, 1.28 Å from the O and 2.94 Å from the O. A 2-fold site of O is empty, 1.70 Å from the O and 2.32 Å from the O. A 4-fold site of Si is empty, 1.58 Å from the O and 1.44 Å from the O. A 2-fold site of O is empty, 2.69 Å from the O and 1.25 Å from the O. Those two atoms are 2.93 Å apart. A host's atom between the sites, with an empty site beside it, has sometimes just swung aside, with its bonds whole.", "atoms_as_element_x_y_z_spin": ["O -0.25 -1.33 0.22 0.01", "O 0.38 1.52 -0.03 0.50", "O -0.83 1.90 0.32 0.43", "Si -0.90 -2.06 -1.18 0.00", "Si 0.69 -1.97 1.50 0.00", "Si 1.05 2.49 -1.52 0.00", "O -2.14 -1.46 -2.14 0.00", "O 2.02 -1.32 2.32 0.00", "Si 3.14 -1.72 3.49 0.00", "O 4.56 -2.07 2.82 0.00"]}, "spin_on_all_atoms_by_element": {"HSE06": {"O": 1.0, "Si": 0.0}, "DD-PBE0": {"O": 1.0, "Si": -0.01}, "r²SCAN": {"O": 1.01, "Si": -0.01}, "PBEsol": {"O": 1.0, "Si": 0.0}}, "isotopes": {"¹⁷O": {"I": "5/2", "γ/2π_MHz/T": -5.774, "Q_barn": -0.0256, "natural_abundance_percent": 0.038, "tests_on_radicals": {"with s-like spin": {"all_electron_a_in_HSE06_MHz": -275, "VASP's_error_percent": {"HSE06": 3, "r²SCAN": 15, "PBEsol": 6}}, "with pure p spin": {"all_electron_a_in_HSE06_MHz": -58.8, "VASP's_error_percent": {"HSE06": 5, "r²SCAN": 69, "PBEsol": 19}}, "VASP's_error_in_b_in_HSE06_percent": 2}}, "²⁹Si": {"I": "1/2", "γ/2π_MHz/T": -8.465, "natural_abundance_percent": 4.6832, "tests_on_radicals": {"with s-like spin": {"all_electron_a_in_HSE06_MHz": -416, "VASP's_error_percent": {"HSE06": 1, "r²SCAN": -5, "PBEsol": 2}}, "with pure p spin": {"all_electron_a_in_HSE06_MHz": -145, "VASP's_error_percent": {"HSE06": 3, "r²SCAN": -15, "PBEsol": 8}}, "VASP's_error_in_b_in_HSE06_percent": -1}}}, "about_the_shells": "No symmetry was imposed on the runs. The approximate point group has those of the crystal's operations that keep the nearby atoms within 0.07 Å (0.2 Å in a flexible network, if its bonds match), and the main spins and their couplings within 15%, in HSE06 or on a mesh if one was run. Spins and tensors are averaged over it, since the supercell and its k-point often have less symmetry than the defect. Where they split like nuclei by more than that, the group found is too low. A shell is the nuclei of one element that lie about as far from the defect's middle and whose principal values match within about 5% of the largest, by symmetry or by chance. Its values are their mean, and its place, neighbours and axis are those of one of them. Only the defect's own atoms, those with the most spin and the most strongly coupled are given, and none that lies nearly as close to the defect's image in the next cell. The values are for one frozen structure, whose spin can be gathered on fewer atoms than ESR finds. A real centre that hops or tunnels between like distortions shows their average, and one on another of the host's sites may differ.", "approximate_point_group": "C1", "shells": [{"nucleus": "¹⁷O", "count": 1, "role": "the defect's own and the one with the most spin in HSE06", "place_Å": "0.38 1.52 -0.03", "neighbours": "1 O at 1.32 Å and 1 Si at 1.90 Å", "spin_on_each_atom": {"HSE06": 0.495, "DD-PBE0": 0.516, "r²SCAN": 0.476, "PBEsol": 0.446}, "spin_in_its_sphere_in_HSE06": {"s": 0.01, "p": 0.421}, "isotropic_a_MHz": {"HSE06": -54.2, "DD-PBE0": -73.2, "r²SCAN": -72.7, "PBEsol": -26.2}, "core's_part_of_a_in_HSE06_MHz": 74.0, "axial_b_MHz": {"HSE06": -89.0, "DD-PBE0": -93.5, "r²SCAN": -85.8, "PBEsol": -77.6}, "principal_values_in_HSE06_MHz": [-232, 37.2, 32.5], "axis_of_b_in_HSE06": "0.33 0.92 0.22", "quadrupole_coupling_eQVzz/h_MHz": {"HSE06": -13.8, "DD-PBE0": -13.8, "r²SCAN": -14.0, "PBEsol": -13.6}, "η_in_HSE06": 0.85}, {"nucleus": "¹⁷O", "count": 1, "role": "the defect's own", "place_Å": "-0.25 -1.33 0.22", "from_the_nearest_atom_with_the_most_spin_Å": 2.93, "neighbours": "2 Si at 1.71 to 1.72 Å", "spin_on_each_atom": {"HSE06": 0.005, "DD-PBE0": 0.003, "r²SCAN": 0.01, "PBEsol": 0.016}, "spin_in_its_sphere_in_HSE06": {"p": 0.004}, "isotropic_a_MHz": {"HSE06": -0.86, "DD-PBE0": -0.4, "r²SCAN": -2.58, "PBEsol": -1.98}, "core's_part_of_a_in_HSE06_MHz": 0.74, "axial_b_MHz": {"HSE06": -1.16, "DD-PBE0": -0.85, "r²SCAN": -2.02, "PBEsol": -2.69}, "principal_values_in_HSE06_MHz": [-3.17, 0.4, 0.2], "axis_of_b_in_HSE06": "0.46 0.84 -0.29", "quadrupole_coupling_eQVzz/h_MHz": {"HSE06": -7.97, "DD-PBE0": -8.09, "r²SCAN": -7.75, "PBEsol": -7.57}, "η_in_HSE06": 0.11}, {"nucleus": "¹⁷O", "count": 1, "place_Å": "-0.83 1.90 0.32", "from_the_nearest_atom_with_the_most_spin_Å": 1.32, "neighbours": "1 O at 1.32 Å and 1 Si at 1.89 Å", "spin_on_each_atom": {"HSE06": 0.429, "DD-PBE0": 0.434, "r²SCAN": 0.409, "PBEsol": 0.392}, "spin_in_its_sphere_in_HSE06": {"s": 0.009, "p": 0.358}, "isotropic_a_MHz": {"HSE06": -49.1, "DD-PBE0": -66.4, "r²SCAN": -63.4, "PBEsol": -23.4}, "core's_part_of_a_in_HSE06_MHz": 63.1, "axial_b_MHz": {"HSE06": -77.2, "DD-PBE0": -79.7, "r²SCAN": -73.6, "PBEsol": -67.6}, "principal_values_in_HSE06_MHz": [-204, 30.5, 25.6], "axis_of_b_in_HSE06": "0.32 0.94 0.07", "quadrupole_coupling_eQVzz/h_MHz": {"HSE06": -14.6, "DD-PBE0": -14.9, "r²SCAN": -14.8, "PBEsol": -14.3}, "η_in_HSE06": 0.76}, {"nucleus": "¹⁷O", "count": 1, "place_Å": "1.15 3.72 -0.54", "from_the_nearest_atom_with_the_most_spin_Å": 2.39, "neighbours": "2 Si at 1.58 to 1.62 Å", "spin_on_each_atom": {"HSE06": 0.038, "DD-PBE0": 0.029, "r²SCAN": 0.052, "PBEsol": 0.061}, "spin_in_its_sphere_in_HSE06": {"s": 0.001, "p": 0.035}, "isotropic_a_MHz": {"HSE06": -7.05, "DD-PBE0": -6.79, "r²SCAN": -10.1, "PBEsol": -6.65}, "core's_part_of_a_in_HSE06_MHz": 5.79, "axial_b_MHz": {"HSE06": -7.45, "DD-PBE0": -6.05, "r²SCAN": -9.68, "PBEsol": -10.6}, "principal_values_in_HSE06_MHz": [-21.9, 0.62, 0.17], "axis_of_b_in_HSE06": "0.01 0.89 -0.45", "quadrupole_coupling_eQVzz/h_MHz": {"HSE06": -4.94, "DD-PBE0": -5.11, "r²SCAN": -4.58, "PBEsol": -4.46}, "η_in_HSE06": 0.21}, {"nucleus": "¹⁷O", "count": 1, "place_Å": "-1.66 4.05 1.30", "from_the_nearest_atom_with_the_most_spin_Å": 3.52, "neighbours": "2 Si at 1.59 to 1.64 Å", "spin_on_each_atom": {"HSE06": 0.034, "DD-PBE0": 0.025, "r²SCAN": 0.047, "PBEsol": 0.055}, "spin_in_its_sphere_in_HSE06": {"s": 0.001, "p": 0.031}, "isotropic_a_MHz": {"HSE06": -5.32, "DD-PBE0": -5.91, "r²SCAN": -7.79, "PBEsol": -4.08}, "core's_part_of_a_in_HSE06_MHz": 5.19, "axial_b_MHz": {"HSE06": -6.6, "DD-PBE0": -5.23, "r²SCAN": -8.65, "PBEsol": -9.59}, "principal_values_in_HSE06_MHz": [-18.5, 1.32, 1.23], "axis_of_b_in_HSE06": "-0.50 0.66 0.57", "quadrupole_coupling_eQVzz/h_MHz": {"HSE06": -5.26, "DD-PBE0": -5.43, "r²SCAN": -4.93, "PBEsol": -4.81}, "η_in_HSE06": 0.35}, {"nucleus": "²⁹Si", "count": 1, "place_Å": "-1.23 2.69 1.99", "from_the_nearest_atom_with_the_most_spin_Å": 2.84, "neighbours": "4 O at 1.58 to 1.89 Å", "spin_on_each_atom": {"HSE06": -0.001, "DD-PBE0": -0.001, "r²SCAN": -0.003, "PBEsol": 0.0}, "spin_in_its_sphere_in_HSE06": {"s": -0.001, "p": -0.002, "d": 0.001}, "isotropic_a_MHz": {"HSE06": 11.0, "DD-PBE0": 11.1, "r²SCAN": 13.3, "PBEsol": 10.2}, "axial_b_MHz": {"HSE06": -1.26, "DD-PBE0": -1.31, "r²SCAN": -1.01, "PBEsol": -1.11}, "principal_values_in_HSE06_MHz": [12.5, 12.1, 8.52], "axis_of_b_in_HSE06": "-0.48 0.33 0.81"}, {"nucleus": "²⁹Si", "count": 1, "place_Å": "1.05 2.49 -1.52", "from_the_nearest_atom_with_the_most_spin_Å": 1.9, "neighbours": "4 O at 1.57 to 1.90 Å", "spin_on_each_atom": {"HSE06": -0.003, "DD-PBE0": -0.004, "r²SCAN": -0.005, "PBEsol": -0.002}, "spin_in_its_sphere_in_HSE06": {"s": -0.001, "p": -0.002, "d": 0.001}, "isotropic_a_MHz": {"HSE06": 10.9, "DD-PBE0": 12.3, "r²SCAN": 13.0, "PBEsol": 9.04}, "axial_b_MHz": {"HSE06": -1.04, "DD-PBE0": -1.03, "r²SCAN": -0.83, "PBEsol": -0.99}, "principal_values_in_HSE06_MHz": [12.2, 11.8, 8.86], "axis_of_b_in_HSE06": "-0.47 -0.37 0.81"}, {"nucleus": "²⁹Si", "count": 1, "place_Å": "-2.67 4.58 0.12", "from_the_nearest_atom_with_the_most_spin_Å": 4.33, "neighbours": "4 O at 1.60 to 1.64 Å", "spin_on_each_atom": {"HSE06": 0.0, "DD-PBE0": 0.0, "r²SCAN": -0.001, "PBEsol": 0.0}, "isotropic_a_MHz": {"HSE06": 1.43, "DD-PBE0": 1.21, "r²SCAN": 2.08, "PBEsol": 1.99}, "axial_b_MHz": {"HSE06": -0.28, "DD-PBE0": -0.27, "r²SCAN": -0.27, "PBEsol": -0.28}, "principal_values_in_HSE06_MHz": [1.75, 1.66, 0.88], "axis_of_b_in_HSE06": "-0.65 0.75 -0.09"}], "agreement_between_methods": {"about": "Each is against HSE06. The overlap is 1 − Σ|s − s′|/Σ(|s| + |s′|) over all atoms, and is 1 where their spins are the same. The counts and the mean are over the shells above that have a principal value of 5 MHz or more in HSE06, and the mean is of the changes' sizes, in the principal value whose axis lies nearest to that of HSE06's largest.", "DD-PBE0": {"overlap_of_the_atoms'_spins": 0.97, "shells_with_the_same_sign_of_a": "6 of 6", "same_strongest_shell": true, "mean_change_in_the_largest_principal_value_percent": 10}, "r²SCAN": {"overlap_of_the_atoms'_spins": 0.96, "shells_with_the_same_sign_of_a": "6 of 6", "same_strongest_shell": true, "mean_change_in_the_largest_principal_value_percent": 18}, "PBEsol": {"overlap_of_the_atoms'_spins": 0.91, "shells_with_the_same_sign_of_a": "6 of 6", "same_strongest_shell": true, "mean_change_in_the_largest_principal_value_percent": 20}}, "host_crystal": {"space_group": "P3_221", "primitive_cell_Å": ["4.9192 0.0000 0.0000", "-2.4596 4.2602 0.0000", "0.0000 0.0000 5.4160"], "supercell_matrix": [[-2, 1, 0], [-2, -3, 0], [2, 1, 2]], "nearest_image_Å": 13}, "run_times": ["a rough start in PBEsol or PBEsol+U, an HSE06 relaxation, and the couplings in HSE06 and then in the three other methods, in VASP (142 atoms): 4,710 s on 16 vCPUs (AMD EPYC)."]}